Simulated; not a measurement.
{"formula": "ScCo6Ge4", "space_group": "P-6m2", "property": "magnetic moments under pressure", "method": {"name": "r²SCAN, from cells of slightly less and more volume with the shape and atoms relaxed, at 0 K", "program": "dft", "known_error": "In our tests of r²SCAN on three strongly magnetic metals, the net moment's fall with pressure was within 12% of the measured one in two of them, but three times too small in YFe₂, and in 29 crystals whose d ln m/d ln V was 1 or more, another meta-GGA found no magnetic order in half, and typically differed by a factor of two in the rest."}, "notes": ["The remaining notes are on the crystal's structure and ground state.", "r²SCAN puts the magnetic metals Cr, Fe and Co too low in energy beside many of their compounds, so one that has been made can seem unstable, most of all where that element is among its competing phases.", "r²SCAN can give a metal moments that are too large, or that the real one lacks, and can choose the wrong order."], "caution": "The crystal's structure or ground state is in some doubt; see the notes after the results.", "values": {"log_moment_slope_with_log_volume": 4.34, "hydrostatic_bulk_modulus_GPa": 152}, "structure": {"cell": {"a": 6.706, "c": 3.645}, "sites": [["Sc", "1a", 0, 0, 0], ["Co", "3j", 0.5375, 0.4625, 0], ["Co", "3k", 0.206, 0.794, 0.5], ["Ge", "1c", "1/3", "2/3", 0], ["Ge", "3k", 0.8106, 0.1894, 0.5]], "relaxed_in": "r²SCAN", "starting_structure": "a calculated one, made by putting other elements into a structure from the Materials Project or the Crystallography Open Database and relaxing it with the learned potential PET-OMat"}, "ground_state": {"method": "r²SCAN", "program": "dft", "energy_above_hull_meV_per_atom": 49, "magnetic_order": "antiferromagnetic"}, "notes_on_the_results": {"notes": ["With 2% less and more volume (steps of 0.02 in ln V), and the shape and atoms relaxed, in the same magnetic order, the pressure changes by +3.16 and −2.92 GPa, which is a bulk modulus of 152 GPa. Each 1% of volume changes a by 0.28% and c by 0.44%.", "The integral of the spin density's size, which is 0.55 μB per atom, changes by −9.23% when squeezed and by +8.12% when stretched, so d ln m/d ln V is 4.34.", "The remaining notes are on the crystal's structure and ground state.", "In its magnetic order, a distortion shifts atoms by up to 0.03 Å, which is averaged out in the structure that is given."]}, "run_times": {"this_property": ["r²SCAN relaxation in a fixed cell, 8 runs (22 atoms, 300 k-points, spin-polarised): from 74 s (2 steps) to 2.9 min (5 steps) on 16 vCPUs (AMD EPYC), summing to 15 min."]}}